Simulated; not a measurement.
{"property": "hyperfine couplings of a paramagnetic defect, as ESR and ENDOR would see them", "host": "α-quartz SiO₂", "formula": "SiO2", "defect": "B on a site of Si next to an interstitial H", "symbol": "B_Si–H_i", "charge": 1, "spin_S": "1/2", "method": "Every coupling is calculated by DFT, and not measured, in the plane-wave PAW program VASP 6.6.1 (a patched build), with the tensors as in Szász, Hornos, Marsman and Gali (Phys. Rev. B 88, 075202). Each is under its method's name: the screened hybrid HSE06; DD-PBE0, an unscreened hybrid with a share of 1/ε∞ = 0.417 of exact exchange (with ε∞ from r²SCAN in our DFT code); the meta-GGA r²SCAN; or the GGA PBEsol. With less exact exchange a trapped carrier tends to spread further. The cell has 144 sites, on r²SCAN's lattice from our DFT code, with the Γ point alone, a cutoff of 400 eV and the PAW files B, H, O and Si_GW. The starting structure and the spin came from an earlier search over sites, shapes and spins, in r²SCAN and HSE06 in our DFT code. HSE06 relaxed it at that spin, aiming at forces under 0.05 eV/Å. Each method was then made self-consistent at that one structure and spin, from HSE06's orbitals. The contact term includes VASP's perturbative term for the core's polarisation at B and O, which VASP finds with a GGA's potential in every method. It leaves out the frozen core's polarisation at Si. The calculation is scalar-relativistic, with no spin–orbit coupling, and so has no g shift and no orbital term. It has no vibrations either. Nuclear spins, moments and abundances are from EasySpin's table, after Stone (IAEA INDC(NDS)-0658 and 0650).", "lab_check": "For nuclei other than transition-metal guests' own, the method passed its check against 73 measured couplings of 45 centres: HSE06's median error in a coupling's size was 7%, with 65 within 30%. DD-PBE0's was 7%, r²SCAN's 10% and PBEsol's 19%. HSE06's median error in 16 measured quadrupole couplings' sizes was 8%, and 58 of 71 centres had the point group of their source's model. Signs weren't checked, and many of the measured values were read from abstracts or from others' tables. Another 8 measured centres have no finished calculation.", "known_error": "In tests in HSE06 on a few centres, the largest coupling of the atom with the most spin changed by up to 7% in a cell twice as large (5 centres, in SiC, AlN, Si₃N₄ and HfO₂), by up to 3% with a higher cutoff and finer grids (9 centres), and by under 1% when relaxed further (10). In the first two of those tests, weaker couplings changed by up to 11% and 6%. All of those were at the Γ point. For five more centres in smaller cells of InGaZnO₄, In₂O₃ and ZnO, three of them at a mean-value point, the higher cutoff and finer grids changed none by over 4%. In narrower gaps the spin reaches further, and the errors are larger: for Se⁺ in Si, in PBEsol, 512 sites on a mesh changed the nearest Si's coupling by about 20%, and a weaker one by over a factor of two. Each PAW file was tested on a few small radicals or free ions, against all-electron X2C in PySCF in the same functional, with the coupling's operator by our own code. Each isotope below has VASP's error in a for the worst test with s-like spin, and for the worst with pure p or d spin, whose a comes from polarisation alone, where there was such a test. Those errors are percentages of the all-electron HSE06 value, and a positive one lies on the side away from zero. With p or d spin, much of r²SCAN's and PBEsol's difference from HSE06 in a is this error in the core's treatment, so b and the atoms' spins compare the functionals more fairly. The field gradients weren't tested in that way. Quadrupole couplings of B, Zn, Ga, Ge and In may be somewhat off. Searching 61 defects again, with three times the random moves, found a lower state at 7 of their 183 stable charges (4%).", "definitions": "Couplings are for H = S·A·I, with the state's whole spin S, and include the sign of the isotope's magnetic moment. The isotropic part a is the contact term. The axial part b is half of the dipolar principal value of largest size, so an axial tensor has a + 2b along its axis and a − b across it. At g = 2, 28.0 MHz splits a line by 1 mT. Vzz is the electric field gradient's principal value of largest size, and η is |Vxx − Vyy|/|Vzz|. In the methods other than HSE06, b and Vzz are from the principal values whose axes lie nearest to HSE06's. An atom's spin is the net spin, in electrons, of all the space that is nearer to it than to any other atom, so a vacancy's is shared among its neighbours. The parts by angular momentum are those within its PAW sphere, which misses much of a diffuse orbital and can take in some of a neighbour's. Places are in Å from the defect's middle. They and the axes are in the Cartesian frame of the primitive cell below. A small v is a vacancy.", "notes": ["DD-PBE0 gathers the spin more tightly, and has a force of 0.9 eV/Å at this structure. In a host that screens so weakly HSE06 can still spread a hole too far."], "structure_in_HSE06": {"in_words": "One B lies on a 4-fold site of Si, with 4 O at 1.37 to 1.60 Å. One H lies between the sites, with 1 O at 0.98 Å. Those two atoms are 2.14 Å apart.", "atoms_as_element_x_y_z_spin": ["B -0.95 -0.03 -0.50 -0.02", "H 0.95 0.03 0.50 0.00", "O 0.14 -0.51 0.57 0.00", "O -1.67 -1.10 -0.96 0.02", "O -0.21 0.77 -1.40 0.31", "O -1.79 0.99 0.16 0.61", "O 2.83 1.06 0.28 0.00"]}, "spin_on_all_atoms_by_element": {"HSE06": {"B": -0.02, "H": 0.0, "O": 1.03, "Si": -0.01}, "DD-PBE0": {"B": -0.02, "H": 0.0, "O": 1.03, "Si": -0.01}, "r²SCAN": {"B": -0.02, "H": 0.0, "O": 1.03, "Si": -0.01}, "PBEsol": {"B": -0.01, "H": 0.0, "O": 1.02, "Si": -0.01}}, "isotopes": {"¹¹B": {"I": "3/2", "γ/2π_MHz/T": 13.663, "Q_barn": 0.04059, "natural_abundance_percent": 80.1, "tests_on_radicals": {"with s-like spin": {"all_electron_a_in_HSE06_MHz": 375, "VASP's_error_percent": {"HSE06": 1, "r²SCAN": 2, "PBEsol": 4}}, "with pure p spin": {"all_electron_a_in_HSE06_MHz": -22.0, "VASP's_error_percent": {"HSE06": 99, "r²SCAN": -81, "PBEsol": 5}}, "VASP's_error_in_b_in_HSE06_percent": 2}}, "¹H": {"I": "1/2", "γ/2π_MHz/T": 42.577, "natural_abundance_percent": 99.9885, "tests_on_radicals": {"with s-like spin": {"all_electron_a_in_HSE06_MHz": 1440, "VASP's_error_percent": {"HSE06": 0, "r²SCAN": 1, "PBEsol": 0}}}}, "¹⁷O": {"I": "5/2", "γ/2π_MHz/T": -5.774, "Q_barn": -0.0256, "natural_abundance_percent": 0.038, "tests_on_radicals": {"with s-like spin": {"all_electron_a_in_HSE06_MHz": -275, "VASP's_error_percent": {"HSE06": 3, "r²SCAN": 15, "PBEsol": 6}}, "with pure p spin": {"all_electron_a_in_HSE06_MHz": -58.8, "VASP's_error_percent": {"HSE06": 5, "r²SCAN": 69, "PBEsol": 19}}, "VASP's_error_in_b_in_HSE06_percent": 2}}, "²⁹Si": {"I": "1/2", "γ/2π_MHz/T": -8.465, "natural_abundance_percent": 4.6832, "tests_on_radicals": {"with s-like spin": {"all_electron_a_in_HSE06_MHz": -416, "VASP's_error_percent": {"HSE06": 1, "r²SCAN": -5, "PBEsol": 2}}, "with pure p spin": {"all_electron_a_in_HSE06_MHz": -145, "VASP's_error_percent": {"HSE06": 3, "r²SCAN": -15, "PBEsol": 8}}, "VASP's_error_in_b_in_HSE06_percent": -1}}}, "about_the_shells": "No symmetry was imposed on the runs. The approximate point group has those of the crystal's operations that keep the nearby atoms within 0.07 Å (0.2 Å in a flexible network, if its bonds match), and the main spins and their couplings within 15%, in HSE06 or on a mesh if one was run. Spins and tensors are averaged over it, since the supercell and its k-point often have less symmetry than the defect. Where they split like nuclei by more than that, the group found is too low. A shell is the nuclei of one element that lie about as far from the defect's middle and whose principal values match within about 5% of the largest, by symmetry or by chance. Its values are their mean, and its place, neighbours and axis are those of one of them. Only the defect's own atoms, those with the most spin and the most strongly coupled are given, and none that lies nearly as close to the defect's image in the next cell. The values are for one frozen structure, whose spin can be gathered on fewer atoms than ESR finds. A real centre that hops or tunnels between like distortions shows their average, and one on another of the host's sites may differ.", "approximate_point_group": "C1", "shells": [{"nucleus": "¹¹B", "count": 1, "role": "the defect's own", "place_Å": "-0.95 -0.03 -0.50", "from_the_nearest_atom_with_the_most_spin_Å": 1.48, "neighbours": "4 O at 1.37 to 1.60 Å", "spin_on_each_atom": {"HSE06": -0.018, "DD-PBE0": -0.022, "r²SCAN": -0.017, "PBEsol": -0.01}, "spin_in_its_sphere_in_HSE06": {"s": -0.005, "p": -0.014}, "isotropic_a_MHz": {"HSE06": -21.3, "DD-PBE0": -25.3, "r²SCAN": -20.3, "PBEsol": -13.2}, "core's_part_of_a_in_HSE06_MHz": 1.93, "axial_b_MHz": {"HSE06": -2.6, "DD-PBE0": -2.66, "r²SCAN": -2.22, "PBEsol": -2.08}, "principal_values_in_HSE06_MHz": [-26.5, -20.4, -16.9], "axis_of_b_in_HSE06": "0.69 0.06 0.72", "quadrupole_coupling_eQVzz/h_MHz": {"HSE06": -1.64, "DD-PBE0": -1.78, "r²SCAN": -1.61, "PBEsol": -1.41}, "η_in_HSE06": 0.6}, {"nucleus": "¹H", "count": 1, "role": "the defect's own", "place_Å": "0.95 0.03 0.50", "from_the_nearest_atom_with_the_most_spin_Å": 2.92, "neighbours": "1 O at 0.98 Å", "spin_on_each_atom": {"HSE06": -0.001, "DD-PBE0": -0.001, "r²SCAN": -0.001, "PBEsol": -0.001}, "isotropic_a_MHz": {"HSE06": 0.09, "DD-PBE0": 0.1, "r²SCAN": 0.08, "PBEsol": 0.12}, "axial_b_MHz": {"HSE06": 2.46, "DD-PBE0": 2.52, "r²SCAN": 2.21, "PBEsol": 1.94}, "principal_values_in_HSE06_MHz": [5.02, -3.33, -1.41], "axis_of_b_in_HSE06": "0.78 -0.37 0.51"}, {"nucleus": "¹⁷O", "count": 1, "role": "the one with the most spin in HSE06", "place_Å": "-1.79 0.99 0.16", "neighbours": "1 B at 1.48 Å and 1 Si at 1.71 Å", "spin_on_each_atom": {"HSE06": 0.606, "DD-PBE0": 0.718, "r²SCAN": 0.503, "PBEsol": 0.416}, "spin_in_its_sphere_in_HSE06": {"s": 0.01, "p": 0.506}, "isotropic_a_MHz": {"HSE06": -45.0, "DD-PBE0": -64.0, "r²SCAN": -64.2, "PBEsol": -18.0}, "core's_part_of_a_in_HSE06_MHz": 81.8, "axial_b_MHz": {"HSE06": -97.6, "DD-PBE0": -115, "r²SCAN": -81.2, "PBEsol": -65.1}, "principal_values_in_HSE06_MHz": [-240, 52.6, 52.5], "axis_of_b_in_HSE06": "0.61 0.56 -0.56", "quadrupole_coupling_eQVzz/h_MHz": {"HSE06": 9.83, "DD-PBE0": 11.1, "r²SCAN": 8.43, "PBEsol": 7.3}, "η_in_HSE06": 0.77}, {"nucleus": "¹⁷O", "count": 1, "place_Å": "-0.21 0.77 -1.40", "from_the_nearest_atom_with_the_most_spin_Å": 2.24, "neighbours": "1 B at 1.41 Å and 1 Si at 1.65 Å", "spin_on_each_atom": {"HSE06": 0.312, "DD-PBE0": 0.257, "r²SCAN": 0.295, "PBEsol": 0.266}, "spin_in_its_sphere_in_HSE06": {"s": 0.005, "p": 0.268}, "isotropic_a_MHz": {"HSE06": -23.9, "DD-PBE0": -29.7, "r²SCAN": -35.6, "PBEsol": -10.7}, "core's_part_of_a_in_HSE06_MHz": 44.2, "axial_b_MHz": {"HSE06": -52.8, "DD-PBE0": -45.1, "r²SCAN": -49.2, "PBEsol": -42.6}, "principal_values_in_HSE06_MHz": [-129, 29.1, 28.6], "axis_of_b_in_HSE06": "-0.55 0.60 0.58", "quadrupole_coupling_eQVzz/h_MHz": {"HSE06": 7.26, "DD-PBE0": 6.78, "r²SCAN": 6.78, "PBEsol": 6.25}, "η_in_HSE06": 0.49}, {"nucleus": "¹⁷O", "count": 1, "place_Å": "-3.03 1.66 2.38", "from_the_nearest_atom_with_the_most_spin_Å": 2.63, "neighbours": "2 Si at 1.60 to 1.64 Å", "spin_on_each_atom": {"HSE06": 0.038, "DD-PBE0": 0.027, "r²SCAN": 0.054, "PBEsol": 0.058}, "spin_in_its_sphere_in_HSE06": {"s": 0.001, "p": 0.035}, "isotropic_a_MHz": {"HSE06": -9.49, "DD-PBE0": -10.4, "r²SCAN": -11.6, "PBEsol": -6.6}, "core's_part_of_a_in_HSE06_MHz": 5.69, "axial_b_MHz": {"HSE06": -7.13, "DD-PBE0": -5.37, "r²SCAN": -9.48, "PBEsol": -9.49}, "principal_values_in_HSE06_MHz": [-23.8, -2.41, -2.31], "axis_of_b_in_HSE06": "-0.02 0.70 0.71", "quadrupole_coupling_eQVzz/h_MHz": {"HSE06": -5.53, "DD-PBE0": -5.78, "r²SCAN": -5.07, "PBEsol": -4.95}, "η_in_HSE06": 0.22}, {"nucleus": "²⁹Si", "count": 1, "place_Å": "-1.95 2.21 1.34", "from_the_nearest_atom_with_the_most_spin_Å": 1.71, "neighbours": "4 O at 1.59 to 1.71 Å", "spin_on_each_atom": {"HSE06": -0.007, "DD-PBE0": -0.006, "r²SCAN": -0.009, "PBEsol": -0.005}, "spin_in_its_sphere_in_HSE06": {"s": -0.002, "p": -0.006, "d": -0.002}, "isotropic_a_MHz": {"HSE06": 20.2, "DD-PBE0": 23.1, "r²SCAN": 21.1, "PBEsol": 16.7}, "axial_b_MHz": {"HSE06": -0.51, "DD-PBE0": -0.5, "r²SCAN": -0.29, "PBEsol": -0.35}, "principal_values_in_HSE06_MHz": [20.9, 20.6, 19.2], "axis_of_b_in_HSE06": "-0.02 0.74 0.68"}, {"nucleus": "²⁹Si", "count": 1, "place_Å": "0.38 2.08 -2.20", "from_the_nearest_atom_with_the_most_spin_Å": 3.39, "neighbours": "4 O at 1.60 to 1.65 Å", "spin_on_each_atom": {"HSE06": -0.001, "DD-PBE0": -0.001, "r²SCAN": -0.003, "PBEsol": -0.001}, "spin_in_its_sphere_in_HSE06": {"s": -0.001, "p": -0.003, "d": 0.001}, "isotropic_a_MHz": {"HSE06": 10.5, "DD-PBE0": 9.69, "r²SCAN": 11.7, "PBEsol": 9.27}, "axial_b_MHz": {"HSE06": -0.47, "DD-PBE0": -0.34, "r²SCAN": -0.44, "PBEsol": -0.52}, "principal_values_in_HSE06_MHz": [11.3, 10.7, 9.56], "axis_of_b_in_HSE06": "-0.59 -0.50 0.63"}, {"nucleus": "¹⁷O", "count": 1, "place_Å": "-1.67 -1.10 -0.96", "from_the_nearest_atom_with_the_most_spin_Å": 2.38, "neighbours": "1 B at 1.37 Å and 1 Si at 1.63 Å", "spin_on_each_atom": {"HSE06": 0.023, "DD-PBE0": 0.011, "r²SCAN": 0.043, "PBEsol": 0.056}, "spin_in_its_sphere_in_HSE06": {"s": 0.001, "p": 0.021}, "isotropic_a_MHz": {"HSE06": -2.25, "DD-PBE0": -1.04, "r²SCAN": -6.44, "PBEsol": -4.89}, "core's_part_of_a_in_HSE06_MHz": 3.46, "axial_b_MHz": {"HSE06": -4.34, "DD-PBE0": -2.42, "r²SCAN": -7.53, "PBEsol": -9.08}, "principal_values_in_HSE06_MHz": [-10.9, 2.69, 1.5], "axis_of_b_in_HSE06": "0.74 -0.18 -0.65", "quadrupole_coupling_eQVzz/h_MHz": {"HSE06": -6.48, "DD-PBE0": -6.76, "r²SCAN": -6.03, "PBEsol": -5.8}, "η_in_HSE06": 0.24}], "agreement_between_methods": {"about": "Each is against HSE06. The overlap is 1 − Σ|s − s′|/Σ(|s| + |s′|) over all atoms, and is 1 where their spins are the same. The counts and the mean are over the shells above that have a principal value of 5 MHz or more in HSE06, and the mean is of the changes' sizes, in the principal value whose axis lies nearest to that of HSE06's largest.", "DD-PBE0": {"overlap_of_the_atoms'_spins": 0.89, "shells_with_the_same_sign_of_a": "8 of 8", "same_strongest_shell": true, "mean_change_in_the_largest_principal_value_percent": 16}, "r²SCAN": {"overlap_of_the_atoms'_spins": 0.88, "shells_with_the_same_sign_of_a": "8 of 8", "same_strongest_shell": true, "mean_change_in_the_largest_principal_value_percent": 21}, "PBEsol": {"overlap_of_the_atoms'_spins": 0.77, "shells_with_the_same_sign_of_a": "8 of 8", "same_strongest_shell": true, "mean_change_in_the_largest_principal_value_percent": 33}}, "host_crystal": {"space_group": "P3_221", "primitive_cell_Å": ["4.9192 0.0000 0.0000", "-2.4596 4.2602 0.0000", "0.0000 0.0000 5.4160"], "supercell_matrix": [[-2, 1, 0], [-2, -3, 0], [2, 1, 2]], "nearest_image_Å": 13}, "run_times": ["a rough start in PBEsol or PBEsol+U, an HSE06 relaxation, and the couplings in HSE06 and then in the three other methods, in VASP (145 atoms): 5,018 s on 16 vCPUs (Intel Xeon)."]}